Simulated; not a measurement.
{"formula": "Li2MoO4", "space_group": "R-3", "property": "the elastic constants, and the bulk, shear and Young's moduli, in a hybrid", "method": {"name": "small strains in a hybrid, starting from the crystal as relaxed in r²SCANh", "program": "dft", "run_in": "r²SCANh", "as_run": ["The DFT code strained the relaxed crystal in r²SCANh. Its stresses are corrected for a coarse k-mesh by runs of r²SCAN."], "in_general": "The crystal is strained slightly along each independent direction, in the hybrid that relaxed it and its own magnetic order. Each cell's atoms are relaxed on a coarse k-mesh, and r²SCAN's change of stress on a fine one corrects for that, except in a magnetic or correlated insulator, or where a strain nearly closes r²SCAN's gap. The moduli are Hill's means at 0 K. The DFT code relaxes the crystal and each strained cell's atoms, and gives the stresses. Our own scripts combine them and fit the constants."}, "notes": ["The DFT code strained the relaxed crystal in r²SCANh. Its stresses are corrected for a coarse k-mesh by runs of r²SCAN."], "values": {"bulk_modulus_in_GPa": 47, "shear_modulus_in_GPa": 19, "Young's_modulus_in_GPa": 50}, "structure": {"cell": {"a": 14.283, "c": 9.517}, "sites": [["Li", "18f", 0.0189, 0.2114, 0.4138], ["Li", "18f", 0.0228, 0.2137, 0.085], ["Mo", "18f", 0.0191, 0.2148, 0.7494], ["O", "18f", 0.0014, 0.328, 0.7482], ["O", "18f", 0.0871, 0.2135, 0.5957], ["O", "18f", 0.0891, 0.215, 0.9024], ["O", "18f", 0.0987, 0.2089, 0.2498]], "relaxed_in": "r²SCANh", "starting_structure": "a measured one from the Crystallography Open Database"}, "notes_on_the_results": {"notes": ["Elastic constants in GPa (atoms relaxed under strains of about 1%, x along a and y in the plane of a and b): C₁₁ = 71.0, C₁₂ = 40.6, C₁₃ = 27.0, C₃₃ = 94.6, C₄₄ = 17.6, C₁₄ = 0.4, C₁₅ = −0.2.", "A polycrystal, by Hill's mean: bulk modulus 47.3 GPa, shear modulus 18.8 GPa, Young's modulus 49.8 GPa, Poisson's ratio 0.32.", "Held at the hybrid's lattice and not its own, and with its atoms relaxed, r²SCAN gives a bulk modulus of 48.1 GPa and a shear modulus of 18.1 GPa."]}, "run_times": {"this_calculation": ["r²SCAN relaxation in a fixed cell for the elastic constants, 5 runs (42 atoms, 32 k-points): from 22 s (4 steps) to 47 s (5 steps) on 16 vCPUs, summing to 2.8 min.", "r²SCANh relaxation in a fixed cell for the elastic constants, 4 runs (42 atoms, 4 k-points, 3 steps): 20 to 40 s each on 16 vCPUs (Intel Xeon), summing to 1.8 min.", "r²SCAN single point for the elastic constants, 4 runs (42 atoms, 4 k-points): 12 s each on 4 vCPUs (Intel Xeon), summing to 48 s.", "r²SCAN single point for the elastic constants, 4 runs (42 atoms, 32 k-points): 10 to 23 s each on 16 vCPUs, summing to 62 s.", "Together these used 93 vCPU-minutes."]}}